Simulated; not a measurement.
{"formula": "C8H6F3NO", "space_group": "P-1", "property": "orbital make-up of the electronic states", "method": {"name": "r²SCAN+rVV10, with Löwdin's projections of the states", "program": "our DFT code", "known_error": "In our tests on 61 crystals, our DFT code and VASP agreed within 0.05 eV on a centre and 1 point on a share nine times in ten, but another choice of orbitals often changes a share by 10 to 60% of itself, and typically moves a centre by 0.1 eV, or by 0.3 for an early metal's d and 0.7 for a metal's p."}, "notes": ["Our DFT code projects the states on free atoms' orbitals, made orthogonal by Löwdin's method, and our own script averages over energy, so counts and shares are approximate.", "A shell's centre is the mean energy of the middle 80% of its filled states, over all its element's atoms, and its marks are the means around their 10% and 90% points. Its count includes its share of the bonds, so a formally empty shell has one too.", "What a shell has below the lowest energy that is counted, as in the 2s bands of N, O and F, is left out, so its count can be short.", "Energies are from the valence-band top, and states are counted down to −12 eV. A shell may have gaps between its marks, so its centre is a mean and needn't be a level. Weight in a distant band can pull a mark far out, and the centre too.", "The shares of the highest filled and the lowest empty state are means over any states that are degenerate with them. Those within 0.3 eV can differ, since a flatter band nearby can outweigh that state.", "The rest of the states lies in shells that aren't named, such as most elements' outer s, or in no orbital, as between the atoms.", "The remaining notes are on the crystal's structure and ground state.", "In a crystal of molecules, the gap in r²SCAN+rVV10 was typically 35 to 45% narrower than by G₀W₀ in our tests."], "structure": {"cell": {"a": 4.924, "b": 7.002, "c": 11.015, "alpha": 101.98, "beta": 99.07, "gamma": 99.03}, "sites": [["C", "2i", 0.0214, 0.2887, 0.1054], ["C", "2i", 0.0528, 0.1303, 0.1753], ["C", "2i", 0.0864, 0.8363, 0.3086], ["C", "2i", 0.0997, 0.6888, 0.3891], ["C", "2i", 0.156, 0.1756, 0.7789], ["C", "2i", 0.172, 0.0284, 0.8452], ["C", "2i", 0.2962, 0.1402, 0.2629], ["C", "2i", 0.3128, -0.0066, 0.3291], ["H", "2i", 0.236, 0.5077, 0.0424], ["H", "2i", 0.3321, 0.2974, 0.7938], ["H", "2i", 0.3606, 0.0362, 0.9131], ["H", "2i", 0.4427, 0.3613, 0.1093], ["H", "2i", 0.4711, 0.2644, 0.2822], ["H", "2i", 0.5019, 0.0012, 0.3965], ["O", "2i", 0.2164, 0.6886, 0.9402], ["N", "2i", 0.2553, 0.4053, 0.096], ["F", "2i", 0.0534, 0.7652, 0.5058], ["F", "2i", 0.0935, 0.4795, 0.6597], ["F", "2i", 0.3527, 0.6367, 0.407]], "relaxed_in": "r²SCAN+rVV10", "starting_structure": "a measured one from the Crystallography Open Database"}, "values": {"filled_shells": {"C 2p": {"electrons_per_atom": 2.5, "centre_eV": -4.54, "lower_mark_eV": -9.2, "upper_mark_eV": -0.6}, "H 1s": {"electrons_per_atom": 0.6, "centre_eV": -5.73, "lower_mark_eV": -9.3, "upper_mark_eV": -2.6}, "O 2p": {"electrons_per_atom": 4.7, "centre_eV": -2.45, "lower_mark_eV": -6.3, "upper_mark_eV": -0.3}, "N 2p": {"electrons_per_atom": 4.1, "centre_eV": -4.75, "lower_mark_eV": -9.0, "upper_mark_eV": -0.4}, "F 2p": {"electrons_per_atom": 5.2, "centre_eV": -5.4, "lower_mark_eV": -8.9, "upper_mark_eV": -3.5}}, "shares_within_0.3_eV_of_the_valence_band_top_percent": {"C 2p": 53, "O 2p": 35, "N 2p": 10, "the rest": 2}, "shares_within_0.3_eV_of_the_conduction_band_bottom_percent": {"C 2p": 79, "O 2p": 7, "N 2p": 7, "F 2p": 2, "the rest": 4}, "shares_of_the_highest_filled_state_percent": {"C 2p": 88, "N 2p": 7, "O 2p": 4, "the rest": 1}, "shares_of_the_lowest_empty_state_percent": {"C 2p": 78, "N 2p": 8, "O 2p": 7, "F 2p": 2, "H 1s": 1, "the rest": 5}}, "ground_state": {"method": "r²SCAN+rVV10", "program": "our DFT code", "energy_above_hull_meV_per_atom": 241, "magnetic_order": "none"}, "notes_on_the_results": {"notes": ["The remaining notes are on the crystal's structure and ground state.", "Its volume ends 8% smaller than in the measured structure from which it began. The calculation leaves out thermal and zero-point expansion."]}, "run_times": {"this_property": ["Our DFT code, r²SCAN+rVV10 single point with density of states (38 atoms, 72 k-points, 648-point k-mesh for the density of states): 77 s on 16 vCPUs (AMD EPYC)."]}}